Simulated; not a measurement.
{"material": "amorphous SiO₂/largely crystalline HfO₂ with an oxide layer of 75% Gd and 25% Ca", "family": "dipole layers between amorphous silica and largely crystalline hafnia", "design": {"dopant": "Gd", "codopant": "Ca", "share": 25}, "added_cations_1e14_per_cm2": {"Ca": 1.81, "Gd": 5.44}, "method": "Learned potentials made this structure. NEP89 quenched the two films, and PET-MAD relaxed them, and then, with every mass set to 25 u, melted the middle of the stack at 5000 K, held it at 3200 K for 4.5 ps, cooled it to 1400 K in 9 ps and then to 100 K, and relaxed it. r²SCAN in VASP at 420 eV (PAW, Γ point, dipole correction) then relaxed it for up to 12 steps, towards 0.12 eV/Å. Atoms tagged 0 stayed where the potentials put them, and those tagged 2 moved as one body. A threshold shift is the vacuum step of a blank, which is the same stack with a layer of HfO₂, less this stack's. The learned potential is poor for open 4f shells, so it melted Y in place of Gd, and only the DFT relaxation tells the two apart. There Gd is trivalent, with its 4f electrons held in the core, so their levels are left out of the gap. Our DFT code has no PAW file of Eu, Gd or Yb with 4f in the core, so VASP calculated these cells. The undoped ones are our DFT code's.", "check_against_measurements": "This method missed its check: for six elements, differences between mean shifts were 0.32 V off, where 0.25 was allowed and predicting no change gives 0.44. That supports a large change's direction, and not its size. The other quantities are unchecked. No measured shift was compared for Ca. Measured with Gd alone, in other stacks: about −0.35 V from a cap of unknown dose, though +0.11 V without the gate's silicon overlayer (Caraveo-Frescas et al., Applied Physics Letters, 2012).", "limits": "There is no silicon channel, gate metal or fixed charge, and the layer was put at the interface by hand. The potentials have no explicit long-range electrostatics. PET-MAD's energies favour large dipoles more than r²SCAN's do, so it probably exaggerates differences between layers. The slab's free faces can set its gap. The melt's height is fixed by an assumed volume for each oxide, which the added thickness mostly repeats.", "note": "This is one small glass. Its step scatters from glass to glass by 0.6 to 1.2 V, depending on the layer, so only the mean of many is a prediction. A state's shares are of its weight inside VASP's PAW spheres, and another division would give other shares.", "zero_of_the_shifts": "The blank only adds HfO₂ to HfO₂, which should shift nothing, yet its vacuum step lies 0.26 ± 0.05 V from that of the stack with no layer, for an unknown cause. So the zero of these shifts is unsure by about that much, and those from the blank were mostly more negative than the measured ones.", "threshold_shift_of_all_cells_V": {"mean": -0.67, "standard_error": 0.079, "cells": 127, "mean_from_the_stack_with_no_layer": -0.409}, "r2SCAN": {"vacuum_step_hafnia_less_silica_eV": -0.263, "slab_gap_eV": 3.644, "highest_filled_state_shares": {"O": 0.94, "Si": 0.0, "Hf": 0.05, "Gd": 0.01, "Ca": 0.0}, "lowest_empty_state_shares": {"O": 0.24, "Si": 0.02, "Hf": 0.19, "Gd": 0.46, "Ca": 0.1}, "threshold_shift_V": -1.119, "largest_force_left_eV_per_angstrom": 0.31, "dopants": {"Ca": {"effective_coordination_number": 4.84, "oxygen_bond_angstrom": 2.315, "share_of_its_oxygens_on_Si": 0.55, "share_of_its_oxygens_on_Hf": 0.45}, "Gd": {"effective_coordination_number": 5.06, "oxygen_bond_angstrom": 2.251, "share_of_its_oxygens_on_Si": 0.2, "share_of_its_oxygens_on_Hf": 0.8}}, "Si_O_Si_bridges": 45, "oxygens_on_one_Si": 6, "O_O_bonds": 0}, "structure_from_the_learned_potentials": {"cell_angstrom": [10.5, 10.5, 29.0], "elements": "O O O O O O O O Si O Si O O O Si O Si O O Si O Si O O Si Si Si O O O Si O O O Si O Si O O O Si O O O O O O O O Si Si Si Si O Si O O O O Si O O Si O Si O Si O O O Si Si Hf O O Hf Hf O O O O Hf O O O O O Hf O Hf O O O O Hf O O Hf O Hf O Hf O O O O O O Hf O O O O Hf Hf Hf O Hf O O Hf O O O Hf O Hf O O O Hf Hf O O Hf O Hf O O O Hf O Hf O O O Gd O Gd O O O O O Gd O Gd O O Gd Gd Ca Ca", "tags": "0010101011011011001010000001111001010101011010001010001011110011101010112121222212122121111211212112121222112222121121221121221221221121111212111111111111111111111", "positions_angstrom": [[5.346, 7.885, 5.511], [6.791, 5.822, 5.912], [7.332, 9.848, 10.429], [0.037, 2.566, 6.727], [5.859, 5.255, 12.385], [3.437, 4.273, 8.146], [8.48, 5.691, 12.236], [1.665, 0.792, 5.759], [2.977, 9.386, 10.674], [7.683, 1.782, 10.328], [1.586, 2.216, 6.521], [7.273, 4.742, 10.035], [1.639, 10.217, 10.231], [2.336, 8.826, 7.257], [8.067, 0.44, 9.486], [1.85, 3.462, 10.048], [7.77, 0.373, 6.36], [4.191, 5.452, 5.887], [7.596, 3.333, 12.365], [1.474, 7.513, 7.734], [5.602, 1.779, 12.046], [8.383, 5.905, 6.181], [7.542, 0.557, 7.955], [5.347, 9.317, 7.707], [9.937, 8.491, 5.971], [5.214, 8.133, 8.822], [2.143, 9.734, 5.896], [0.483, 6.631, 11.678], [2.435, 8.267, 11.691], [3.856, 8.616, 9.572], [0.22, 0.267, 10.814], [5.153, 6.782, 7.906], [8.458, 3.424, 8.046], [3.062, 2.321, 12.059], [2.932, 2.97, 8.961], [3.99, 10.449, 11.36], [5.375, 6.476, 6.309], [6.734, 8.166, 12.543], [8.534, 5.994, 7.806], [2.997, 5.804, 11.136], [9.028, 3.075, 6.548], [7.838, 0.782, 12.929], [9.733, 5.223, 9.922], [8.937, 9.77, 6.06], [8.741, 7.68, 10.695], [9.098, 7.178, 5.434], [3.725, 9.862, 5.455], [1.899, 6.135, 6.954], [9.677, 0.23, 9.565], [8.52, 4.809, 8.916], [7.271, 8.325, 11.029], [2.922, 4.879, 6.715], [5.168, 9.394, 6.079], [10.449, 7.977, 7.425], [9.408, 0.289, 13.486], [0.84, 8.941, 5.192], [6.256, 7.68, 9.94], [0.443, 1.793, 11.312], [10.081, 10.067, 12.14], [1.544, 2.927, 11.552], [6.382, 10.398, 5.646], [2.355, 1.893, 7.907], [1.895, 6.907, 10.909], [4.161, 2.191, 9.752], [7.232, 1.861, 11.87], [8.192, 1.866, 5.851], [4.224, 1.532, 11.231], [2.261, 3.598, 5.923], [1.57, 7.239, 9.333], [8.988, 4.465, 5.696], [9.519, 6.327, 11.131], [7.25, 4.764, 11.678], [4.087, 2.41, 23.383], [1.813, 9.292, 18.26], [2.798, 4.163, 23.753], [5.689, 7.639, 18.494], [1.421, 4.162, 22.283], [0.299, 9.412, 21.987], [8.079, 5.905, 21.792], [8.073, 9.407, 21.792], [7.021, 9.242, 18.04], [4.083, 9.41, 23.384], [9.384, 4.196, 19.755], [5.552, 5.911, 21.985], [5.238, 7.66, 23.804], [6.926, 5.956, 18.234], [2.825, 9.41, 21.8], [3.342, 4.935, 16.21], [3.804, 3.523, 14.696], [2.918, 2.457, 19.713], [4.207, 0.845, 19.25], [8.043, 7.659, 23.745], [6.895, 0.575, 19.941], [6.922, 4.122, 20.146], [1.42, 7.663, 22.285], [9.635, 9.241, 17.96], [2.792, 0.66, 23.755], [3.157, 9.506, 19.687], [4.255, 7.684, 19.906], [4.089, 5.91, 23.381], [4.427, 6.006, 17.876], [6.672, 4.161, 22.278], [1.799, 2.483, 18.146], [10.484, 7.663, 23.808], [5.239, 4.16, 23.806], [2.795, 7.663, 23.756], [9.51, 7.681, 19.986], [1.713, 4.232, 20.144], [9.332, 9.41, 23.376], [2.829, 5.914, 21.8], [0.301, 2.412, 21.987], [5.548, 9.412, 21.988], [6.662, 2.462, 18.037], [9.334, 2.411, 23.377], [5.826, 0.433, 18.055], [6.128, 6.307, 14.252], [5.235, 0.661, 23.808], [5.74, 4.302, 18.513], [8.042, 0.663, 23.741], [10.482, 0.661, 23.805], [0.488, 7.625, 18.483], [9.595, 6.216, 17.897], [8.045, 4.163, 23.754], [6.922, 7.699, 20.132], [6.665, 0.662, 22.276], [8.076, 2.419, 21.793], [8.38, 9.442, 19.672], [0.304, 5.913, 21.992], [10.486, 4.159, 23.807], [1.812, 0.652, 20.158], [1.418, 0.662, 22.283], [9.333, 5.909, 23.379], [1.53, 4.347, 16.064], [1.732, 7.624, 20.175], [6.668, 7.662, 22.275], [4.218, 4.139, 19.788], [3.046, 5.926, 19.706], [4.435, 9.222, 17.83], [4.441, 3.492, 17.131], [2.827, 2.408, 21.801], [8.407, 5.948, 19.669], [5.549, 2.412, 21.987], [8.332, 2.398, 19.519], [9.429, 0.664, 19.824], [0.706, 7.885, 16.289], [5.807, 0.637, 16.009], [2.444, 9.136, 16.211], [1.857, 6.044, 18.112], [9.033, 8.163, 16.142], [1.396, 3.933, 12.761], [10.178, 1.517, 14.046], [4.13, 6.201, 14.643], [8.937, 9.648, 14.556], [6.587, 4.737, 15.221], [0.386, 4.215, 18.076], [6.923, 7.708, 15.386], [0.455, 0.729, 18.093], [9.515, 2.409, 17.87], [1.613, 0.451, 16.068], [5.702, 2.778, 15.525], [3.555, 4.713, 12.824], [6.66, 9.696, 14.264], [1.467, 2.433, 14.84]]}, "structure_after_r2SCAN": {"cell_angstrom": [10.5, 10.5, 29.0], "elements": "O O O O O O O O Si O Si O O O Si O Si O O Si O Si O O Si Si Si O O O Si O O O Si O Si O O O Si O O O O O O O O Si Si Si Si O Si O O O O Si O O Si O Si O Si O O O Si Si Hf O O Hf Hf O O O O Hf O O O O O Hf O Hf O O O O Hf O O Hf O Hf O Hf O O O O O O Hf O O O O Hf Hf Hf O Hf O O Hf O O O Hf O Hf O O O Hf Hf O O Hf O Hf O O O Hf O Hf O O O Gd O Gd O O O O O Gd O Gd O O Gd Gd Ca Ca", "tags": "0010101011011011001010000001111001010101011010001010001011110011101010112121222212122121111211212112121222112222121121221121221221221121111212111111111111111111111", "positions_angstrom": [[5.346, 7.885, 5.511], [6.791, 5.822, 5.912], [7.526, 9.934, 10.445], [0.037, 2.566, 6.727], [5.865, 5.562, 12.283], [3.437, 4.273, 8.146], [8.485, 5.713, 12.188], [1.665, 0.792, 5.759], [3.004, 9.402, 10.594], [7.808, 1.878, 10.25], [1.586, 2.216, 6.521], [7.253, 4.796, 9.989], [1.766, 10.316, 10.058], [2.336, 8.826, 7.257], [8.175, 0.513, 9.43], [1.932, 3.539, 10.056], [7.77, 0.373, 6.36], [4.191, 5.452, 5.887], [7.382, 3.429, 12.336], [1.474, 7.513, 7.734], [5.697, 1.635, 11.97], [8.383, 5.905, 6.181], [7.542, 0.557, 7.955], [5.347, 9.317, 7.707], [9.937, 8.491, 5.971], [5.214, 8.133, 8.822], [2.143, 9.734, 5.896], [0.522, 6.591, 11.685], [2.365, 8.338, 11.625], [3.822, 8.524, 9.531], [0.335, 0.374, 10.591], [5.153, 6.782, 7.906], [8.458, 3.424, 8.046], [2.971, 2.08, 12.043], [2.932, 2.97, 8.961], [4.098, 10.373, 11.272], [5.375, 6.476, 6.309], [6.982, 8.256, 12.514], [8.534, 5.994, 7.806], [3.056, 5.898, 11.047], [9.028, 3.075, 6.548], [8.153, 1.003, 12.821], [9.75, 5.179, 9.914], [8.937, 9.77, 6.06], [8.829, 7.663, 10.602], [9.098, 7.178, 5.434], [3.725, 9.862, 5.455], [1.899, 6.135, 6.954], [9.778, 0.299, 9.354], [8.52, 4.809, 8.916], [7.418, 8.397, 10.958], [2.922, 4.879, 6.715], [5.168, 9.394, 6.079], [10.449, 7.977, 7.425], [9.762, 0.435, 13.275], [0.84, 8.941, 5.192], [6.312, 7.82, 9.932], [0.424, 1.911, 11.079], [10.259, 10.136, 11.909], [1.6, 2.926, 11.52], [6.382, 10.398, 5.646], [2.355, 1.893, 7.907], [1.897, 6.937, 10.854], [4.165, 2.182, 9.758], [7.308, 1.908, 11.772], [8.192, 1.866, 5.851], [4.244, 1.482, 11.226], [2.261, 3.598, 5.923], [1.484, 7.266, 9.32], [8.988, 4.465, 5.696], [9.566, 6.304, 11.098], [7.158, 4.896, 11.618], [5.164, 2.705, 22.722], [2.905, 9.466, 17.612], [3.875, 4.458, 23.092], [6.754, 7.94, 17.713], [2.499, 4.457, 21.622], [1.376, 9.707, 21.325], [9.156, 6.2, 21.131], [9.151, 9.702, 21.13], [8.144, 9.588, 17.364], [5.161, 9.705, 22.722], [10.399, 4.473, 19.166], [6.63, 6.206, 21.324], [6.315, 7.955, 23.143], [8.042, 6.259, 17.533], [3.903, 9.705, 21.139], [4.182, 5.144, 15.97], [4.423, 3.8, 14.2], [4.0, 2.798, 19.034], [5.273, 1.163, 18.706], [9.121, 7.954, 23.083], [7.954, 0.846, 19.371], [7.955, 4.497, 19.488], [2.498, 7.958, 21.623], [10.723, 9.488, 17.431], [3.87, 0.955, 23.093], [4.258, 9.794, 19.023], [5.315, 7.979, 19.202], [5.166, 6.205, 22.72], [5.507, 6.242, 17.323], [7.75, 4.457, 21.617], [2.914, 2.848, 17.391], [11.561, 7.958, 23.147], [6.317, 4.456, 23.144], [3.873, 7.958, 23.095], [10.562, 7.954, 19.405], [2.781, 4.504, 19.495], [10.409, 9.705, 22.714], [3.906, 6.209, 21.138], [1.379, 2.708, 21.326], [6.625, 9.708, 21.327], [7.776, 2.732, 17.513], [10.411, 2.706, 22.715], [6.868, 0.79, 17.528], [6.513, 6.665, 14.024], [6.312, 0.957, 23.146], [6.844, 4.582, 17.794], [9.119, 0.958, 23.079], [11.56, 0.956, 23.143], [1.529, 7.892, 17.927], [10.641, 6.487, 17.352], [9.122, 4.459, 23.092], [7.97, 7.998, 19.43], [7.742, 0.957, 21.614], [9.153, 2.714, 21.131], [9.424, 9.725, 19.065], [1.382, 6.208, 21.33], [11.564, 4.455, 23.145], [2.874, 0.961, 19.464], [2.496, 0.957, 21.621], [10.411, 6.204, 22.717], [2.345, 4.838, 15.313], [2.796, 7.854, 19.542], [7.745, 7.957, 21.613], [5.307, 4.427, 19.131], [4.189, 6.228, 19.106], [5.532, 9.585, 17.278], [5.415, 3.659, 16.619], [3.904, 2.703, 21.14], [9.409, 6.236, 19.061], [6.627, 2.708, 21.326], [9.386, 2.681, 18.907], [10.461, 0.948, 19.203], [1.533, 8.086, 15.717], [6.587, 1.052, 15.56], [3.312, 9.207, 15.488], [2.978, 6.261, 17.464], [9.8, 8.272, 15.839], [1.471, 3.975, 12.686], [10.646, 1.587, 13.826], [4.561, 6.681, 14.571], [9.343, 9.75, 14.3], [7.071, 5.122, 14.98], [1.352, 4.503, 17.5], [7.199, 7.935, 15.395], [1.552, 0.971, 17.541], [10.599, 2.673, 17.259], [2.52, 0.578, 15.441], [6.38, 3.047, 14.683], [3.305, 5.266, 13.075], [7.122, 9.885, 14.237], [2.028, 2.568, 14.57]]}, "run_times": ["melt and quench of 2 cells with the learned potential PET-MAD, 64 runs (163 atoms): 2,271 to 5,568 s each on 4 vCPUs (AMD EPYC, Intel Xeon).", "r²SCAN relaxation in VASP, 127 runs (163 atoms): 936 to 10,244 s each on 16 vCPUs (AMD EPYC, Intel Xeon).", "HSE06 single point in VASP, 4 runs (163 atoms): 1,462 to 2,427 s each on 16 vCPUs (AMD EPYC, Intel Xeon)."]}